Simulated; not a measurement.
{"molecule": "FeI(CO)4", "what": "The cross section and rate for the ionisation of tetracarbonyliodoiron by electrons, with its polarisability, in the gas", "formula": "C4FeIO4", "ligands": {"CO": "carbonyl"}, "about": "Each species is calculated as one molecule in vacuum, in its lowest form found. Molecules are chosen to fill series, and some have never been made.", "series": ["The ions of MI(CO)4, in the gas", "The ions of Fe(CO)4X, in the gas", "The ions of FeIₙ(CO)4, in the gas", "The ions of FeI(CO)ₙ, in the gas"], "method": {"structure": "The lowest form found of the neutral, a doublet, from starts that the learned potential OrbMol-v2 proposed. It was relaxed in ωB97X-D3(BJ), in PySCF.", "cross_section": "The binary-encounter-Bethe (BEB) model of Kim and Rudd (Phys. Rev. A 50, 3954), a formula with no fitted constant, on the binding and kinetic energies of Hartree–Fock orbitals from PySCF 2.15.1. Those are in def2-TZVP. The level with the largest share (53%) of the orbital that ωB97X-D3(BJ)'s ion lacks is moved to ωB97M-V's vertical ionisation energy, as is any that lies above that, and the others keep Hartree–Fock's energies, which are often too deep. The rates depend strongly on those levels, so they're rougher than the peak. It's the total over all the ions that a collision gives, but leaves out excitation followed by autoionisation. Orbitals of like energies are listed together. Atoms beyond Ne have that basis uncontracted, and SBKJC core potentials, after Huo and Kim (Chem. Phys. Lett. 319, 576). Ionisation from those cores is left out.", "on_G₀W₀'s_levels": "The same sum, on ωB97X-D3(BJ)'s orbitals in that basis, with their binding energies from PySCF's G₀W₀ (density-fitted, by analytic continuation), and with no level moved. Each estimates a band of the photoelectron spectrum, without spin–orbit coupling, though beyond about 20 eV a real band often breaks up into satellites. Levels that DFT puts deeper than 40 eV only keep DFT's energies, and are marked so. A level's make-up is Löwdin's, in the free atoms' orbitals. Each spin has levels of its own, which only roughly stand for the ion's multiplets.", "dipole_and_polarisability": "ωB97M-V without its VV10 term, in PySCF, with all electrons in x2c-TZVPPall and diffuse functions. The polarisability is the electronic part alone, from the dipole in small static fields."}, "checks_against_measurements": ["On 1 measured peak cross section of a transition metal's compound, BEB on Hartree–Fock's levels is off by 0.30 Å² (2.0%), but that is too few to judge. BEB on G₀W₀'s levels is off by 9.7%.", "The rates, and the cross sections away from the peak, aren't checked.", "On 23 measured first photoelectron bands of transition metals' compounds (mostly closed shells), G₀W₀ is off by a mean of 0.25 eV (2.6%) and at most 0.7 eV, which passes the limit of 5% that was set beforehand. Their deeper levels aren't checked.", "On 16 measured polarisabilities (of hydrides, halides, three metallocenes and OsO4), ωB97M-V is off by a mean of 0.31 Å³ (3.6%), which passes the limit of 6% that was set beforehand, as do its trends. It had no case like this one, so this counts as unchecked."], "vertical_ionisation_energy_eV": {"ωB97M-V": 8.06, "PBE0-D3(BJ)": 8.2, "r²SCAN-D4": 8.2, "B2GP-PLYP-D3(BJ)": 8.8}, "Hartree–Fock_orbitals_[binding_eV,kinetic_eV,electrons]": [[8.3, 69.3, 1], [9.4, 22.5, 2], [9.5, 18.3, 1], [9.6, 13.8, 1], [10.4, 27.4, 1], [10.7, 23.0, 1], [12.9, 149.1, 1], [13.4, 146.4, 1], [13.7, 116.3, 1, "moved to the ionisation energy"], [15.7, 143.0, 1], [15.7, 154.5, 2], [17.6, 56.2, 4], [17.6, 67.9, 2], [18.0, 55.6, 2], [18.2, 75.9, 1], [18.5, 54.0, 6], [18.9, 52.9, 4], [18.9, 66.7, 2], [19.7, 109.2, 1], [20.3, 53.0, 2], [22.5, 70.9, 3], [22.9, 68.8, 3], [23.0, 39.5, 2], [24.1, 33.7, 1], [24.2, 38.2, 1], [41.7, 77.9, 3], [42.3, 78.3, 5], [71.6, 102.9, 2], [74.6, 103.2, 1], [76.6, 104.1, 1], [79.2, 105.2, 2], [113.5, 56.1, 1], [118.4, 56.7, 1], [310.3, 436.1, 8], [563.0, 794.4, 8]], "BEB_cross_section_Å²": {"10 eV": 0.385, "12 eV": 1.6, "15 eV": 3.34, "20 eV": 5.95, "30 eV": 11.1, "50 eV": 15.8, "70 eV": 17.2, "100 eV": 17.3, "200 eV": 14.7, "500 eV": 9.16, "1000 eV": 5.72}, "its_peak": {"eV": 86, "Å²": 17.5}, "BEB_rate_coefficient_for_Maxwellian_electrons_m³_per_s": {"kT = 2 eV": {"value": 7.1e-16, "with_the_methods'_highest_and_lowest_ionisation_energies": [6.5e-16, 7.1e-16]}, "kT = 3 eV": {"value": 4.6e-15, "with_the_methods'_highest_and_lowest_ionisation_energies": [4.3e-15, 4.6e-15]}, "kT = 5 eV": {"value": 2.5e-14, "with_the_methods'_highest_and_lowest_ionisation_energies": [2.4e-14, 2.5e-14]}, "kT = 10 eV": {"value": 1.2e-13, "with_the_methods'_highest_and_lowest_ionisation_energies": [1.2e-13, 1.2e-13]}}, "on_G₀W₀'s_levels": {"G₀W₀_levels_[binding_eV,kinetic_eV,electrons,make-up]": [[8.2, 68.3, 1, "66% I 5p, 22% Fe 3d"], [8.6, 36.5, 1, "86% I 5p"], [8.8, 29.2, 1, "90% I 5p"], [9.0, 38.7, 1, "75% I 5p"], [9.2, 63.4, 1, "52% I 5p, 28% Fe 3d"], [9.2, 74.8, 1, "42% I 5p, 31% Fe 3d"], [9.4, 144.9, 1, "78% Fe 3d"], [9.9, 85.9, 1, "37% Fe 3d, 37% I 5p"], [9.9, 128.0, 1, "68% Fe 3d"], [10.0, 152.7, 1, "80% Fe 3d"], [10.1, 86.8, 1, "47% Fe 3d, 42% I 5p"], [10.3, 110.4, 1, "60% Fe 3d, 29% I 5p"], [10.4, 145.7, 1, "75% Fe 3d"], [15.3, 57.1, 3, "33% C 2s, 31% O 2p"], [15.4, 70.1, 2, "29% C 2s, 23% Fe 3d"], [15.5, 77.6, 1, "30% O 2p, 25% Fe 3d"], [16.6, 55.1, 11, "65% O 2p, 29% C 2p"], [17.0, 53.6, 5, "57% O 2p, 34% C 2p"], [17.5, 57.9, 2, "48% O 2p, 20% C 2p"], [19.6, 71.7, 6, "54% O 2p"], [19.9, 50.9, 2, "26% C 2s, 24% O 2p"], [20.5, 15.9, 2, "74% I 5s"], [35.7, 79.3, 8, "57% O 2s"], [63.7, 103.3, 3, "99% Fe 3p", "DFT's"], [65.1, 103.8, 3, "99% Fe 3p", "DFT's"], [99.7, 56.1, 2, "95% Fe 3s", "DFT's"], [283.8, 435.4, 8, "99% C 1s", "DFT's"], [526.1, 793.7, 8, "100% O 1s", "DFT's"]], "BEB_cross_section_Å²": {"10 eV": 0.529, "12 eV": 1.72, "15 eV": 3.35, "20 eV": 6.61, "30 eV": 12.6, "50 eV": 18.1, "70 eV": 19.9, "100 eV": 20.1, "200 eV": 17.1, "500 eV": 10.7, "1000 eV": 6.68}, "its_peak": {"eV": 88, "Å²": 20.2}, "BEB_rate_coefficient_for_Maxwellian_electrons_m³_per_s": {"kT = 2 eV": 7.9e-16, "kT = 3 eV": 5e-15, "kT = 5 eV": 2.7e-14, "kT = 10 eV": 1.3e-13}, "agreement": "Its first level, at 8.20 eV, is 1% above ωB97M-V's vertical ionisation energy without its spin–orbit shift. Its peak is 16% above that on Hartree–Fock's levels, and its rate at kT = 3 eV is 9% above theirs."}, "in_ωB97M-V": {"dipole_moment_D": 3.15, "mean_polarisability_Å³": 18.5}, "atoms_in_ωB97X-D3(BJ)_Å": "Fe 0.000 0.000 0.000; I 1.265 1.648 1.454; C 1.361 -1.169 0.426; O 2.195 -1.884 0.691; C -1.318 -1.035 0.817; O -2.116 -1.654 1.329; C -0.056 -0.564 -1.743; O -0.095 -0.916 -2.820; C -1.138 1.413 -0.327; O -1.837 2.279 -0.524", "run_times": ["ωB97X-D3(BJ) relaxations of a neutral species, with its vibrations, and its single points in four functionals and with spin–orbit coupling, and its ions at that structure, its Hartree–Fock orbitals and its dipole in small fields, in PySCF (10 atoms): 2,703 s on 8 vCPUs (AMD EPYC).", "ωB97X-D3(BJ) single points of a neutral and its cation, with the neutral's Hartree–Fock orbitals and G0W0 levels, in PySCF (10 atoms): 538 s on 8 vCPUs (AMD EPYC)."]}